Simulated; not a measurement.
{"formula": "MgZr3Ni8", "space_group": "R3m", "property": "Bader charges", "method": {"name": "r²SCAN, with Bader's analysis of the density", "program": "our DFT code", "known_error": "In our tests on over 100 crystals, our DFT code's and VASP's mean charges of an element differed by 0.01 e in the median, and by about 0.3 e at most, in perchlorates, where our DFT code's match a calculation with all the electrons."}, "notes": ["Sites are numbered by element in the order of the structure's list, and are given only where an element's atoms differ by 0.05 e or more.", "A Bader charge is not an oxidation state: in a salt it's usually smaller, and in an alloy it also counts how the atoms share the space.", "Our own script averages the atoms' charges, and gives any maximum of the density on a bond between two like atoms of a non-metal or metalloid to those atoms.", "Electrons between the atoms, as in an electride, count as an atom's unless the density has a maximum there."], "values": {"mean_charges_e": {"Mg": 1.55, "Zr": 1.46, "Ni": -0.74}, "charges_of_unlike_sites_e": {"Ni1": -0.82, "Ni2": -0.67, "Ni3": -0.75, "Ni4": -0.72}, "mean_basin_volumes_Å3": {"Mg": 5.5, "Zr": 13.9, "Ni": 14.3}}, "structure": {"cell": {"a": 4.845, "c": 23.833}, "sites": [["Mg", "3a", 0, 0, 0], ["Zr", "3a", 0, 0, 0.1225], ["Zr", "3a", 0, 0, 0.5074], ["Zr", "3a", 0, 0, 0.6341], ["Ni", "3a", 0, 0, 0.317], ["Ni", "3a", 0, 0, 0.8167], ["Ni", "9b", 0.165, 0.835, 0.4002], ["Ni", "9b", 0.1676, 0.8324, 0.899]], "relaxed_in": "r²SCAN", "starting_structure": "a calculated one from the Alexandria database"}, "ground_state": {"method": "r²SCAN", "program": "our DFT code", "energy_above_hull_meV_per_atom": 17, "magnetic_order": "none"}, "run_times": {"this_property": ["Our DFT code, r²SCAN single point with Bader charges (12 atoms, 500 k-points): 50 s on 4 vCPUs (AMD EPYC)."]}}